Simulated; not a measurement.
{"property": "migration barrier of a dopant or an impurity", "host": "Ge", "host_structure": "diamond-cubic", "guest": "Mo", "defect": "interstitial Mo", "charge": 1, "unpaired_electrons": 1, "choice_of_charge": "A rough first look in r²SCAN tried the charges +2, +1 and 0. This one was taken as the lowest of those over part of the gap. It needn't be the stable one at a given Fermi level.", "definition": "The highest point of the lowest path that was found on which the guest can travel without end in at least one direction, counted from the defect's lowest form (a form is a relaxed local minimum), at a fixed charge and spin. As for diffusion in equilibrium, the path needn't pass through that form, though a guest that starts there has to get out of it first. The guest may take a host atom's site while that atom stays beside it (within 3.3 Å for the lowest form, unless the path has a lower one, and about 4.7 Å on the way, or 0.3 Å more in the larger cell). It leaves out the energy to form the defect, and any trapping at others.", "method": "Plane-wave PAW DFT in our DFT code, on the host's r²SCAN lattice, with the supercell fixed and all atoms free. Forms were relaxed from many starts and joined by climbing-image elastic bands, in r²SCAN at 420 eV, in 64 sites with 2×2×2 k-points. The search then went on from its low forms and hops in 216 sites with one mean-value k-point. In all it took 107 relaxations and 45 bands in r²SCAN. r²SCAN's barrier is from single points on the deciding structures, at 520 eV with 2×2×2 k-points. HSE06's adds to each of those the change from r²SCAN to HSE06 in the 64-site cell, where both relaxed the forms and the bands. HSE06 had no search of its own. The number of unpaired electrons was held, and a path on which it changes could be lower. A charged cell has a uniform background, and no correction, which would nearly cancel in a barrier. There is no zero-point, thermal, spin–orbit or added dispersion term.", "known_errors": "Against measured barriers of interstitials, r²SCAN missed 13 in covalent semiconductors, mostly silicon, by 0.11 eV on average (at worst 0.75 too low); 5 of H, Li and He in TiO₂, SnO₂ and In₂O₃ by 0.42 eV on average (at worst 1.15 too low); and 10 loosely measured ones, most in nitrides, by 0.43 eV on average (at worst 1.15 too low). HSE06 did about as well. None was of a halogen or in HfO₂, ZrO₂ or Al₂O₃, and a measured barrier can include trapping or be along a harder direction. The search can miss a lower form or path. A second one, with other random starts and twice the effort, moved 3 of 97 barriers by over 0.1 eV. VASP, on the same structures, came within 0.02 eV of 18 r²SCAN barriers of closed-shell defects in hosts with a gap, on average, and 0.11 at worst.", "doubts": ["Some of these results are doubtful; see the notes after them."], "migration_barrier_eV": {"r2SCAN": 1.0, "HSE06": 1.11}, "r2SCAN_barrier_is_for_travel": "in all three dimensions", "directions": {"about": "These are r²SCAN's as relaxed, and those by extent count from form A. Directions and planes are in the conventional cell, and stand for their equivalents, which together may span more dimensions than one path does. All but the lowest had a lighter search, and so are upper bounds.", "r2SCAN_barriers_by_extent_of_travel_eV": {"in all three dimensions": 1.02}}, "path": {"about": "Structures and energies here are r²SCAN's as relaxed, before the final single points, and energies count from form A. A letter stands for all of a form's copies by symmetry, and a hop may be taken either way. Up to five of the lowest forms are listed, with those on the path. Other atoms than those named may lie well off their sites.", "forms": {"A": {"r2SCAN_energy_eV": 0.0, "is": "Mo between the sites. Nearest to the guest are 10 Ge at 2.51 to 2.93 Å."}, "B": {"r2SCAN_energy_eV": 0.89, "is": "Mo between the sites. Nearest to the guest are 6 Ge at 2.51 to 2.53 Å."}, "C": {"r2SCAN_energy_eV": 1.16, "is": "Mo on a site of Ge, with a displaced Ge atom 2.5 Å from it. Nearest to the guest are 5 Ge at 2.48 to 2.55 Å."}, "D": {"r2SCAN_energy_eV": 1.21, "is": "Mo on a site of Ge, with a displaced Ge atom 2.4 Å from it. Nearest to the guest are 5 Ge at 2.41 to 2.53 Å."}}, "hops": [{"hop": 1, "between": ["A", "B"], "largest_moves": "Mo by 1.2 Å", "r2SCAN_energies_along_it_eV": [0.0, 0.1, 0.58, 1.02, 0.86], "is_the_highest": true, "its_moments_or_occupations_change_on_the_way": true}], "a_sequence_of_hops_that_repeats": [1, 1], "at_the_highest_saddle": "Nearest to the guest are 6 Ge at 2.47 to 2.72 Å and 1 Ge at 3.06 Å."}, "other_spins_with_energies_over_this_lowest_form": [{"unpaired_electrons": 3, "lowest_form_eV": {"r2SCAN": 0.28}, "top_of_its_path_eV": {"r2SCAN": 0.68}}, {"unpaired_electrons": 5, "lowest_form_eV": {"r2SCAN_in_the_smaller_cell": 0.35}, "top_of_its_path_eV": {"r2SCAN_in_the_smaller_cell": 0.83}}], "r2SCAN_as_relaxed_by_sites_in_the_supercell_eV": {"64": 1.02, "216": 1.02, "64, for the larger cell's form and saddle": 1.02}, "structures": {"about": "The cells are the host's r²SCAN ones. The atoms are those within 4.5 Å of the guest, in Å from it, as r²SCAN relaxed them. The saddle needn't lie beside the lowest form.", "space_group": "Fd-3m (227)", "conventional_cell_ang": [[5.675, 0.0, 0.0], [0.0, 5.675, 0.0], [0.0, 0.0, 5.675]], "supercell_ang": [[0.0, -17.025, 0.0], [-17.025, 0.0, 0.0], [0.0, 0.0, -17.025]], "lowest_form": ["Mo 0.00 0.00 0.00", "Ge -1.47 1.47 -1.40", "Ge -1.48 -1.41 1.50", "Ge 1.42 1.48 1.50", "Ge 1.53 -1.53 -1.53", "Ge 0.04 -2.84 -0.04", "Ge 0.04 -0.04 -2.84", "Ge 2.84 -0.04 -0.04", "Ge -2.92 0.00 0.02", "Ge 0.01 2.92 0.02", "Ge -0.01 0.01 2.93"], "highest_saddle": ["Mo 0.00 0.00 0.00", "Ge -0.92 -2.03 1.06", "Ge -2.45 -0.23 -0.37", "Ge 0.46 -0.19 2.49", "Ge -0.88 1.25 -2.07", "Ge 2.10 1.20 1.00", "Ge 0.50 2.64 -0.44", "Ge 1.86 -1.64 -1.80", "Ge 0.53 -3.25 -0.46", "Ge 0.53 -0.26 -3.37", "Ge 3.42 -0.27 -0.45", "Ge -3.83 1.20 1.02", "Ge -0.95 1.21 3.89", "Ge -0.94 4.01 1.00", "Ge -2.36 2.59 2.42"]}, "notes_on_the_results": {"doubts": ["The search reached its limit of time before it had tried every likely hop, so a lower path is likelier than usual.", "The program warned of excitonic_instability at the lowest form or on the highest hop, so an electronic state may not be the lowest.", "If the spin changes on the way, to 3 unpaired electrons, the barrier in r²SCAN could be as low as 0.68 eV. The crossing between the spins wasn't calculated.", "If the spin changes on the way, to 5 unpaired electrons, the barrier in r²SCAN in the smaller cell could be as low as 0.83 eV. The crossing between the spins wasn't calculated."]}, "warnings_in_any_run_including_those_set_aside": {"cutoff_below_recommended": "The cutoff of 420 eV is below the recommended 500 eV.", "changed_orbitals": "An atom's p, d or f electrons moved to other orbitals or atoms between two SCF runs.", "lost_moment": "An atom or the cell lost its initial magnetic moment.", "changed_spin": "The magnetic moment of an atom or the cell changed by 0.3 Bohr magnetons between two SCF runs.", "neb_electronic_states": "The barrier may be based on energies from two different electronic states.", "barrier_in_doubt": "The path is highest at an end point, so it has no barrier, to the accuracy of force_tolerance.", "band_order_not_read": "Two electronic states cross at the path's highest point.", "neb_end_point": "The last end point has a residual force of 0.239 eV/Å, so the barrier from this end point is underestimated.", "excitonic_instability": "This calculation may have missed a lower-energy state that has a band gap or unpaired electrons."}, "run_times": ["a first look at one charge, with several r²SCAN relaxations side by side, in our DFT code (65 atoms): 1,792 s on 16 vCPUs (AMD EPYC).", "a stretch of the search, which is many r²SCAN relaxations and elastic bands, in our DFT code, 15 runs (65 to 217 atoms): 2,230 to 14,195 s each on 32 vCPUs (AMD EPYC, Intel Xeon).", "r²SCAN single point, in our DFT code, 10 runs (65 atoms): 65 to 142 s each on 16 vCPUs (AMD EPYC).", "r²SCAN single point, at the higher cutoff and on the finer mesh, in our DFT code, 4 runs (217 atoms): 738 to 1,223 s each on 32 vCPUs (AMD EPYC, Intel Xeon).", "relaxations in r²SCAN and then in HSE06, in our DFT code, 2 runs (65 atoms): 1,557 to 1,601 s each on 16 vCPUs (AMD EPYC).", "elastic bands in r²SCAN and then in HSE06, with their ends' relaxations, in our DFT code, 4 runs (65 atoms): 2,406 to 6,593 s each on 32 vCPUs (AMD EPYC, Intel Xeon).", "HSE06 single point, in our DFT code, 2 runs (65 atoms): 434 to 809 s each on 16 vCPUs (AMD EPYC).", "HSE06 single point, in our DFT code (65 atoms): 643 s on 32 vCPUs (AMD EPYC)."]}